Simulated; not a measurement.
{"series": "Permittivity and gap: rutile TiO₂ with 1 Ge for Ti in 8 formula units, as a (hkl) film clamped to the lattice of RuO₂", "what_changes": "the film's plane", "about": "These values are gathered from the members' own records, and the series may have further members that aren't given here. A pair of members is compared in the methods that have both. The methods disagree on it if two put it in opposite orders, each by more than any stated margin, and it's otherwise too close to tell if one is within that margin. Signs are counted likewise. A percentage is null where the mean size is within the margin. Agreement between methods doesn't show that they're right.", "quantities": [{"quantity": "1000 over the static permittivity normal to the film", "methods_and_checks": ["DFT in VASP at 0 K, in small ordered cells, from structures that the learned potential PET-MAD proposed. Each functional has its own relaxations. A ferroelectric cell's permittivity is that of one frozen domain. So a dopant or strain that makes it more polar can lower it here, and yet raise it at room temperature, by bringing the Curie point nearer. No such permittivity has a check against measurements. Of the checks against measurements that bear on such cells, r²SCAN+rVV10 passed 1 and missed 4, as the members' records say. It missed the check of changes with doping and alloying. A doped cell is one arrangement in one shape of cell, either of which can decide the sign of a change. Undoped rutile TiO₂ is much too soft here. Its permittivity in r²SCAN+rVV10 is about 270 along a and 440 along c, against a measured 90 and 167 at room temperature, and 115 and 251 at 4 K (Samara and Peercy). So it probably turns polar too readily with strain or dopants. In PBEsol even the stress-free crystal distorts, by its vibration at (½, ½, ¼), which the real one doesn't."], "members": [{"member": "(101)", "r²SCAN+rVV10": 6.8, "PBEsol": 5.7, "LDA": 6.9}, {"member": "(110)", "note": "By formal charges, its ions' shifts give a polarisation in µC/cm² of 8.4 in r²SCAN+rVV10, 9.4 in PBEsol and 7.4 in the LDA. Its own record lists a doubt.", "r²SCAN+rVV10": 4.9, "PBEsol": 5.6, "LDA": 5.1}], "agreement": {"margin": 0.3, "all methods": {"on_each_member's_sign": {"agree": 2, "disagree": 0}, "on_each_pair's_order": {"agree": 0, "disagree": 0, "too_close_to_tell": 1}}, "PBEsol against r²SCAN+rVV10": {"on_each_member's_sign": {"agree": 2, "disagree": 0}, "on_each_pair's_order": {"agree": 0, "disagree": 0, "too_close_to_tell": 1}, "mean_difference": -0.2, "mean_absolute_difference_as_percent_of_the_mean_size": 15.4, "mean_absolute_difference_in_changes_between_members_as_percent_of_their_mean_size": 94.7}, "LDA against r²SCAN+rVV10": {"on_each_member's_sign": {"agree": 2, "disagree": 0}, "on_each_pair's_order": {"agree": 1, "disagree": 0}, "mean_difference": 0.15, "mean_absolute_difference_as_percent_of_the_mean_size": 2.6, "mean_absolute_difference_in_changes_between_members_as_percent_of_their_mean_size": 5.3}}}, {"quantity": "1000 over the mean static permittivity", "methods_and_checks": ["DFT in VASP at 0 K, in small ordered cells, from structures that the learned potential PET-MAD proposed. Each functional has its own relaxations. A ferroelectric cell's permittivity is that of one frozen domain. So a dopant or strain that makes it more polar can lower it here, and yet raise it at room temperature, by bringing the Curie point nearer. No such permittivity has a check against measurements. Of the checks against measurements that bear on such cells, r²SCAN+rVV10 passed 1 and missed 4, as the members' records say. It missed the check of changes with doping and alloying. A doped cell is one arrangement in one shape of cell, either of which can decide the sign of a change. Undoped rutile TiO₂ is much too soft here. Its permittivity in r²SCAN+rVV10 is about 270 along a and 440 along c, against a measured 90 and 167 at room temperature, and 115 and 251 at 4 K (Samara and Peercy). So it probably turns polar too readily with strain or dopants. In PBEsol even the stress-free crystal distorts, by its vibration at (½, ½, ¼), which the real one doesn't."], "members": [{"member": "(101)", "r²SCAN+rVV10": 7.8, "PBEsol": 7.3, "LDA": 7.7}, {"member": "(110)", "note": "By formal charges, its ions' shifts give a polarisation in µC/cm² of 8.4 in r²SCAN+rVV10, 9.4 in PBEsol and 7.4 in the LDA. Its own record lists a doubt.", "r²SCAN+rVV10": 4.0, "PBEsol": 3.9, "LDA": 3.8}], "agreement": {"margin": 0.3, "all methods": {"on_each_member's_sign": {"agree": 2, "disagree": 0}, "on_each_pair's_order": {"agree": 1, "disagree": 0}}, "PBEsol against r²SCAN+rVV10": {"on_each_member's_sign": {"agree": 2, "disagree": 0}, "on_each_pair's_order": {"agree": 1, "disagree": 0}, "mean_difference": -0.3, "mean_absolute_difference_as_percent_of_the_mean_size": 5.1, "mean_absolute_difference_in_changes_between_members_as_percent_of_their_mean_size": 10.5}, "LDA against r²SCAN+rVV10": {"on_each_member's_sign": {"agree": 2, "disagree": 0}, "on_each_pair's_order": {"agree": 1, "disagree": 0}, "mean_difference": -0.15, "mean_absolute_difference_as_percent_of_the_mean_size": 2.5, "mean_absolute_difference_in_changes_between_members_as_percent_of_their_mean_size": 2.6}}}, {"quantity": "the permittivity between fields of ±1 MV/cm normal to the film", "methods_and_checks": ["DFT in VASP at 0 K, in small ordered cells, from structures that the learned potential PET-MAD proposed. Each functional has its own relaxations. Of the checks against measurements that bear on such cells, r²SCAN+rVV10 passed none and missed 1, as the members' records say. A doped cell is one arrangement in one shape of cell, either of which can decide the sign of a change."], "members": [{"member": "(101)", "r²SCAN+rVV10": 170.0, "PBEsol": 159.0, "LDA": 162.0}, {"member": "(110)", "note": "The field switches it in PBEsol. Its own record lists a doubt.", "r²SCAN+rVV10": 143.0, "PBEsol": 144.0, "LDA": 131.0}], "agreement": {"margin": 4.8, "all methods": {"on_each_member's_sign": {"agree": 2, "disagree": 0}, "on_each_pair's_order": {"agree": 1, "disagree": 0}}, "PBEsol against r²SCAN+rVV10": {"on_each_member's_sign": {"agree": 2, "disagree": 0}, "on_each_pair's_order": {"agree": 1, "disagree": 0}, "mean_difference": -5.0, "mean_absolute_difference_as_percent_of_the_mean_size": 3.8, "mean_absolute_difference_in_changes_between_members_as_percent_of_their_mean_size": 44.4}, "LDA against r²SCAN+rVV10": {"on_each_member's_sign": {"agree": 2, "disagree": 0}, "on_each_pair's_order": {"agree": 1, "disagree": 0}, "mean_difference": -10.0, "mean_absolute_difference_as_percent_of_the_mean_size": 6.4, "mean_absolute_difference_in_changes_between_members_as_percent_of_their_mean_size": 14.8}}}, {"quantity": "the gap, in eV", "methods_and_checks": ["DFT in VASP at 0 K, in small ordered cells, from structures that the learned potential PET-MAD proposed. Each functional has its own relaxations, but for the hybrids and any G₀W₀, which are on the r²SCAN+rVV10 structures. Of the checks against measurements that bear on such cells, HSE06 passed 1 and missed none, as the members' records say. A doped cell is one arrangement in one shape of cell, either of which can decide the sign of a change."], "members": [{"member": "(101)", "r²SCAN+rVV10": 2.26, "PBEsol": 1.9, "LDA": 1.84, "HSE06": 3.5, "dielectric-dependent hybrid": 3.15}, {"member": "(110)", "note": "Its own record lists a doubt.", "r²SCAN+rVV10": 2.27, "PBEsol": 1.91, "LDA": 1.87, "HSE06": 3.53, "dielectric-dependent hybrid": 3.17}], "agreement": {"margin": 0.02, "all methods": {"on_each_member's_sign": {"agree": 2, "disagree": 0}, "on_each_pair's_order": {"agree": 0, "disagree": 0, "too_close_to_tell": 1}}, "PBEsol against r²SCAN+rVV10": {"on_each_member's_sign": {"agree": 2, "disagree": 0}, "on_each_pair's_order": {"agree": 0, "disagree": 0, "too_close_to_tell": 1}, "mean_difference": -0.36, "mean_absolute_difference_as_percent_of_the_mean_size": 15.9, "mean_absolute_difference_in_changes_between_members_as_percent_of_their_mean_size": null}, "LDA against r²SCAN+rVV10": {"on_each_member's_sign": {"agree": 2, "disagree": 0}, "on_each_pair's_order": {"agree": 0, "disagree": 0, "too_close_to_tell": 1}, "mean_difference": -0.41, "mean_absolute_difference_as_percent_of_the_mean_size": 18.1, "mean_absolute_difference_in_changes_between_members_as_percent_of_their_mean_size": null}, "HSE06 against r²SCAN+rVV10": {"on_each_member's_sign": {"agree": 2, "disagree": 0}, "on_each_pair's_order": {"agree": 0, "disagree": 0, "too_close_to_tell": 1}, "mean_difference": 1.25, "mean_absolute_difference_as_percent_of_the_mean_size": 55.2, "mean_absolute_difference_in_changes_between_members_as_percent_of_their_mean_size": null}, "dielectric-dependent hybrid against r²SCAN+rVV10": {"on_each_member's_sign": {"agree": 2, "disagree": 0}, "on_each_pair's_order": {"agree": 0, "disagree": 0, "too_close_to_tell": 1}, "mean_difference": 0.895, "mean_absolute_difference_as_percent_of_the_mean_size": 39.5, "mean_absolute_difference_in_changes_between_members_as_percent_of_their_mean_size": null}}}]}